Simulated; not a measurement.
{"formula": "Mg14ZrCu", "space_group": "Amm2", "property": "relaxed structure and formation energy", "method": {"name": "r²SCAN", "program": "dft", "known_error": "On alloys and other crystals with few anions or none in our tests, it missed measured formation enthalpies by 0.05 eV per atom and volumes by 1.5% on average. Its competing phases and elements may have used any of our builds. Put on one zero, their energies agreed within 0.13 meV per atom in nine of ten, but about one magnetic run in fifty ended in another state."}, "notes": ["A learned potential took the relaxation's first steps, and DFT finished it. No distortion of lower symmetry was looked for, except any that an order of spins or orbitals brings, so the crystal may be unstable against one.", "The hull is built from a list of measured and predicted phases of these elements, in the same method. Most of those were relaxed by a learned potential and then loosely by DFT, which in a few left the potential's cell as it was.", "In our tests the cohesive energies of 22 transition metals missed by 0.4 eV per atom on average, and a compound carries its elements' errors in proportion.", "The states at the Fermi level are averaged over about 0.1 eV.", "A label such as Mg1 counts that element's sites, in the structure's order.", "The formation energy is relative to hcp Mg, ω-Zr (lower in r²SCAN than its usual form) and fcc Cu.", "The relaxed crystal is itself among the listed phases, one from the Materials Project."], "caution": "Some of these results are doubtful; see the notes after them.", "structure": {"cell": {"a": 10.016, "b": 6.168, "c": 11.156}, "sites": [["Mg", "2a", 0, 0, 0], ["Mg", "2a", 0, 0, 0.4978], ["Mg", "4c", 0.2468, 0, 0.662], ["Mg", "4c", 0.2797, 0, 0.1486], ["Mg", "4d", 0, 0.2448, 0.2487], ["Mg", "4e", 0.5, 0.2385, 0.7642], ["Mg", "8f", 0.2574, 0.249, 0.4136], ["Zr", "2b", 0.5, 0, 0.5124], ["Cu", "2b", 0.5, 0, 0.984]], "relaxed_in": "r²SCAN", "before_relaxation": {"source": "a calculated one from the Alexandria database", "space_group": "Amm2", "cell": {"a": 10.053, "b": 6.257, "c": 11.096}, "sites": [["Mg", "2a", 0, 0, 0], ["Mg", "2a", 0, 0, 0.498], ["Mg", "4c", 0.2483, 0, 0.6633], ["Mg", "4c", 0.278, 0, 0.1534], ["Mg", "4d", 0, 0.2449, 0.2487], ["Mg", "4e", 0.5, 0.2383, 0.7617], ["Mg", "8f", 0.2588, 0.2498, 0.4162], ["Zr", "2b", 0.5, 0, 0.5096], ["Cu", "2b", 0.5, 0, 0.9873]]}}, "values": {"formation_energy_eV_per_atom": 0.039, "energy_above_hull_meV_per_atom": 63, "cohesive_energy_eV_per_atom": 2.06, "band_gap_eV": 0.0, "states_at_fermi_level_per_eV_per_atom": 0.4, "unenhanced_sommerfeld_coefficient_mJ_per_K2_per_mol_of_atoms": 0.94, "density_g_per_cm3": 2.39, "volume_Å3_per_atom": 21.54, "magnetic_order": "none", "dimensions_of_bonding": 3, "is_polar": true, "nearest_neighbours_Å": {"Mg–Cu": 2.86, "Mg–Mg": 2.94, "Mg–Zr": 3.04}, "neighbours": {"Mg1 and Mg5": "12 Mg at 3.02 to 3.37 Å [anticuboctahedron]", "Mg2": "12 Mg at 3.08 to 3.21 Å [anticuboctahedron]", "Mg3": "1 Zr at 3.04 Å and 11 Mg at 3.08 to 3.21 Å [anticuboctahedron]", "Mg4": "1 Cu at 2.87 Å and 11 Mg at 3.02 to 3.37 Å [anticuboctahedron]", "Mg6": "2 Cu at 2.86 and 3.52 Å, 8 Mg at 2.94 to 3.23 Å and 2 Zr at 3.17 and 3.20 Å [anticuboctahedron]", "Mg7": "10 Mg at 2.95 to 3.34 Å, 1 Cu at 2.99 Å and 1 Zr at 3.08 Å [anticuboctahedron]", "Zr": "10 Mg at 3.04 to 3.20 Å and 2 Cu at 3.10 Å [anticuboctahedron]", "Cu": "10 Mg (8 at 2.86 to 2.99 and 2 at 3.52 Å) and 2 Zr at 3.10 Å [anticuboctahedron]"}, "lowest_mixture_of_other_formulas": [{"formula": "Mg", "share_of_atoms": 0.812}, {"formula": "MgZrCu2", "space_group": "Fm-3m", "share_of_atoms": 0.125, "formation_energy_eV_per_atom": -0.182, "structure_is_by_analogy": true}, {"formula": "MgZr", "space_group": "P4/nmm", "share_of_atoms": 0.062, "formation_energy_eV_per_atom": -0.023, "structure_is_from": "OQMD"}], "energy_above_that_mixture_meV_per_atom": 63}, "notes_on_the_results": {"notes": ["Another structure of this formula, one from the Materials Project in space group P-6m2, lies 1 meV per atom below the crystal, which counts as a tie, and has nearly the same volume.", "No lower state came from starting with parallel or opposed spins."]}, "run_times": {"relaxation_and_ground_state": ["The learned potential PET-MAD, first guess at the structure, which DFT may not use (16 atoms): 17 s on 4 vCPUs (AMD EPYC).", "r²SCAN single point, 4 runs (16 atoms): from 27 s (96 k-points, light settings) to 38 s (32 k-points, spin-polarised) on 4 vCPUs (Intel Xeon), summing to 2.1 min.", "r²SCAN single point, 8 runs: from 19 s (16 atoms, 108 k-points, spin-polarised, light settings) to 81 s (32 atoms, 72 k-points, spin-polarised, light settings) on 16 vCPUs, summing to 6.0 min.", "r²SCAN relaxation, 2 runs (16 atoms): 16 s (120 k-points, 6 steps) and 45 s (648 k-points, 4 steps) on 16 vCPUs (Intel Xeon).", "r²SCAN single point with band energies (16 atoms, 128 k-points, bands at 134 k-points): 55 s on 16 vCPUs (Intel Xeon).", "Together these used 2.3 vCPU-hours."]}}